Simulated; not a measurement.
{"formula": "BAs", "crystal": "BAs", "space_group": "F-43m", "property": "how much a point defect lowers the lattice thermal conductivity", "of": {"defect": "Ni on B's site", "site": "4a (0, 0, 0)", "charge": -1, "unpaired_electrons": 2, "guest's_distance_from_that_site_in_r²SCAN_Å": 0.1, "masses_amu": {"Ni": 58.7, "B": 10.8}, "1e20_per_cm3_as_percent_of_the_atoms": 0.14}, "series": ["Defects on B's site in BAs, at a charge of −1, as scatterers of heat", "Ni on B's site in BAs, at each charge, as a scatterer of heat", "Ni on B's site in different crystals, at a charge of −1, as a scatterer of heat"], "method": {"programs": "VASP 6.6.1 for the forces, phono3py 4.13 for three-phonon scattering and the Boltzmann equation, FourPhonon 1.3 for four-phonon scattering, and our own scripts for the sum over the three lowest branches, isotope scattering (by Tamura's formula), relaxations, force constants and T-matrix", "steps": ["The defect's spin and starting structure were taken from a separate search of ours in VASP, among several structures. By that search's energies in r²SCAN, set against HSE06's band edges, this is its stable charge for Fermi levels from 0.88 to 1.77 eV above the valence-band top, in a gap of 1.83 eV.", "It was relaxed in r²SCAN in supercells of 64 and 216 sites, and from r²SCAN's structure in HSE06 and in PBEsol in 64, each at that method's own lattice constants, in a uniform background charge, with its spin held. Since one k-point can distort a defect in the small supercell, r²SCAN relaxed it there with 4 symmetric ones, and the force that one alone then leaves was taken out of the other two methods' relaxations. Its distances and stretching constants are given for the large supercell in r²SCAN, and for the small one in the other two. ", "In each of those, force constants were calculated for the guest and its first neighbours, and for any far-moved or spin-bearing atoms and their neighbours, by moves of ±0.02 Å, with symmetry used for equivalent atoms. In r²SCAN's small supercell that was done for the nearest 17 atoms, out to about the second neighbours, and every method takes the outer ones' part from there. HSE06 and PBEsol take the change from the small supercell to the large one from r²SCAN. Further out, to about 9 Å, the change in the force constants comes from the defect's strain and the pure crystal's third-order constants.", "Each phonon's rate of scattering is the T-matrix's, which holds to all orders for one defect in an endless crystal (after Mingo and others, 2010). It's averaged over the defect's orientations, multiplied by the concentration, and added to the phonon's other rates. A rate that is given for a frequency is a weighted mean over the phonons within about 12% of it, each scaled to it as the fourth power (or within about 20% and as the square, for the pure crystal's). So near a sharp resonance it can be far from the rate at that very frequency. Mass and bonds interfere, so their separate parts don't add up to the whole. A resonance here is a frequency at which one scattering channel's phase shift rises through an odd multiple of π/2, where that channel scatters as strongly as it can. It may be sharp or very broad, and is counted only if the shift goes on by at least 0.1π before it falls back. The shifts are found with the crystal's spectrum smoothed over about 0.2% of its highest frequency, so a resonance that needs a sharper feature of that spectrum, such as a flat band's edge, isn't counted. In 200 tests on coarser grids of frequencies and wavevectors, 96% gave the same result within 3%. In the others the lowest resonance moved by up to 60%, or was found on only one grid.", "The pure crystal was relaxed in each method, at 0 K and with no thermal expansion. HSE06's was relaxed in r²SCAN with the hybrid's change in the forces and stress added, as found in a supercell of 64 atoms.", "Its harmonic force constants come from moving each atom by ±0.02 Å, in r²SCAN in a supercell of 216 atoms. HSE06's and PBEsol's are those, plus the method's own difference from r²SCAN in 64 atoms. Each supercell has one k-point, away from Γ, and a cutoff of 420 eV. The dipoles' long-range part has VASP's Born charges in PBEsol, and the electronic permittivity in r²SCAN from our DFT code.", "Its third- and fourth-order constants were fitted to the forces in small, randomly shaken supercells, in r²SCAN and in PBEsol. HSE06 has no fit of its own. It takes r²SCAN's, with the third order multiplied by 1.04, the ratio of the two methods' cubic forces in one shaken supercell.", "The conductivity is the lattice's alone, with three-phonon, four-phonon and natural isotope scattering, and is a mean over directions unless one is named. Relaxation times were summed over a mesh of 29,791 wavevectors, except in the three lowest branches, which our own script summed over 6,000 distinct ones that crowd towards Γ. There the three- and four-phonon rates are interpolated, with the three-phonon ones near Γ calculated on meshes two and four times as fine. For longer waves than were calculated, both are taken to fall as the square of the frequency. What the full solution of the Boltzmann equation adds to the relaxation times' result was taken from a mesh of 9,261 wavevectors, and the tunnelling between branches was added."], "known_error": "This method missed our pass mark against measurements at 300 K. For 11 impurities that give few free carriers, r²SCAN's added thermal resistivity is typically off by a factor of 1.6, either way, where the mark was 1.5. The worst three are off by 2.5 to 3, and the conductivity itself typically by 22%. Of 21 pairs of their samples that differ clearly, 15 are in the right order. A twelfth impurity gave no result. It's much worse for dopants that give free carriers. For five in Si, 3C-SiC and GaN, the measured added resistivity is typically four times r²SCAN's, and can be far more, probably because the carriers' own scattering is left out. So these values aren't those of a crystal with that many free carriers. The change in the force constants is cut off beyond the nearest atoms, in every method alike. Against r²SCAN's own forces for a frozen sound wave, on ten dopants, that put the bonds' part of the scattering off by about 10% in the middle of the acoustic band, and by a typical factor of 1.5 (2.7 at worst) at the lowest frequencies tested, either way. Against published calculations of 12 defects, r²SCAN's added resistivity is within 40% for nine. For three shallow dopants it's about two to four times smaller than theirs, which we haven't explained."}, "results": {"r²SCAN": {"mean_conductivity_at_300_K_without_free_carriers_W_per_m_K": {"pure": 1450, "1e17 per cm³": 1400, "1e18 per cm³": 1140, "1e19 per cm³": 452, "1e20 per cm³": 85.8, "1e21 per cm³": 13.9}, "defects_per_cm3_that_lower_it_by": {"a tenth": 3.9e+17, "half": 4.1e+18}, "with_1e20_defects_per_cm3": {"fall_at_300_K_percent": 94, "added_thermal_resistivity_at_300_K_m_K_per_kW": 11, "conductivity_at_300_K_with_part_of_the_scattering_W_per_m_K": {"the change of mass alone": 295, "the change of the bonds alone": 95.3}, "other_conductivities_W_per_m_K": {"at 200 K": {"pure": 2620, "with_defects": 92.1}, "at 400 K": {"pure": 882, "with_defects": 80.5}, "at 600 K": {"pure": 435, "with_defects": 71.0}, "with boundaries that limit free paths to 20 nm, at 300 K": {"pure": 24.7, "with_defects": 17.2}, "with boundaries that limit free paths to 100 nm, at 300 K": {"pure": 111, "with_defects": 40.5}, "with boundaries that limit free paths to 1000 nm, at 300 K": {"pure": 617, "with_defects": 64.5}}, "below_which_half_of_the_heat_is_carried_by_relaxation_times_at_300_K": {"frequency_THz": {"pure": 5.7}, "free_path_nm": {"pure": 870}}, "mean_scattering_rates_of_phonons_at_300_K_per_ns": {"1.5 THz": {"by_the_defects": 91, "by_their_mass_alone": 0.1, "by_their_bonds_alone": 41, "in_the_pure_crystal": 3.8}, "2 THz": {"by_the_defects": 450, "by_their_mass_alone": 0.36, "by_their_bonds_alone": 580, "in_the_pure_crystal": 7.9}, "3 THz": {"by_the_defects": 49, "by_their_mass_alone": 2.8, "by_their_bonds_alone": 82, "in_the_pure_crystal": 8.1}, "4 THz": {"by_the_defects": 110, "by_their_mass_alone": 20, "by_their_bonds_alone": 63, "in_the_pure_crystal": 4.7}, "6 THz": {"by_the_defects": 70, "by_their_mass_alone": 18, "by_their_bonds_alone": 66, "in_the_pure_crystal": 3.8}, "8 THz": {"by_the_defects": 62, "by_their_mass_alone": 8.5, "by_their_bonds_alone": 56, "in_the_pure_crystal": 9.2}}}, "lowest_resonance": {"frequency_THz": 1.8}, "the_guest's_neighbours": [{"to": "1 As", "distance_Å": 2.2, "stretching_constant_eV_per_Å2": 11.7}, {"to": "3 As", "distance_Å": 2.21, "stretching_constant_eV_per_Å2": 10.6}], "B's_neighbours_in_the_pure_crystal": [{"to": "4 As", "distance_Å": 2.07, "stretching_constant_eV_per_Å2": 8.2}], "principal_stiffnesses_against_moving_that_atom_alone_eV_per_Å2": {"Ni": [13.7, 13.7, 20.0], "B in the pure crystal": [16.8, 16.8, 16.8]}}, "HSE06": {"mean_conductivity_at_300_K_without_free_carriers_W_per_m_K": {"pure": 1620, "1e17 per cm³": 1560, "1e18 per cm³": 1230, "1e19 per cm³": 453, "1e20 per cm³": 74.3, "1e21 per cm³": 8.8}, "defects_per_cm3_that_lower_it_by": {"a tenth": 3.3e+17, "half": 3.5e+18}, "with_1e20_defects_per_cm3": {"fall_at_300_K_percent": 95, "added_thermal_resistivity_at_300_K_m_K_per_kW": 13, "conductivity_at_300_K_with_part_of_the_scattering_W_per_m_K": {"the change of mass alone": 316, "the change of the bonds alone": 83.9}, "other_conductivities_W_per_m_K": {"at 200 K": {"pure": 2810, "with_defects": 72.9}, "at 400 K": {"pure": 1010, "with_defects": 72.5}, "at 600 K": {"pure": 505, "with_defects": 66.7}, "with boundaries that limit free paths to 20 nm, at 300 K": {"pure": 25.3, "with_defects": 17.5}, "with boundaries that limit free paths to 100 nm, at 300 K": {"pure": 114, "with_defects": 41.5}, "with boundaries that limit free paths to 1000 nm, at 300 K": {"pure": 657, "with_defects": 66.8}}, "below_which_half_of_the_heat_is_carried_by_relaxation_times_at_300_K": {"frequency_THz": {"pure": 5.8}, "free_path_nm": {"pure": 960}}, "mean_scattering_rates_of_phonons_at_300_K_per_ns": {"1.5 THz": {"by_the_defects": 23, "by_their_mass_alone": 0.097, "by_their_bonds_alone": 38, "in_the_pure_crystal": 3.2}, "2 THz": {"by_the_defects": 21, "by_their_mass_alone": 0.34, "by_their_bonds_alone": 33, "in_the_pure_crystal": 6.8}, "3 THz": {"by_the_defects": 28, "by_their_mass_alone": 2.7, "by_their_bonds_alone": 30, "in_the_pure_crystal": 7.6}, "4 THz": {"by_the_defects": 120, "by_their_mass_alone": 19, "by_their_bonds_alone": 58, "in_the_pure_crystal": 4.7}, "6 THz": {"by_the_defects": 77, "by_their_mass_alone": 19, "by_their_bonds_alone": 73, "in_the_pure_crystal": 3.5}, "8 THz": {"by_the_defects": 71, "by_their_mass_alone": 8.4, "by_their_bonds_alone": 65, "in_the_pure_crystal": 8.4}}}, "lowest_resonance": {"frequency_THz": 0.43}, "the_guest's_neighbours": [{"to": "4 As", "distance_Å": 2.21, "stretching_constant_eV_per_Å2": 11.7}], "B's_neighbours_in_the_pure_crystal": [{"to": "4 As", "distance_Å": 2.06, "stretching_constant_eV_per_Å2": 8.9}], "principal_stiffnesses_against_moving_that_atom_alone_eV_per_Å2": {"Ni": [13.5, 13.5, 19.9], "B in the pure crystal": [17.8, 17.8, 17.8]}}, "PBEsol": {"mean_conductivity_at_300_K_without_free_carriers_W_per_m_K": {"pure": 1250, "1e17 per cm³": 1220, "1e18 per cm³": 1010, "1e19 per cm³": 423, "1e20 per cm³": 85.0, "1e21 per cm³": 14.9}, "defects_per_cm3_that_lower_it_by": {"a tenth": 4.5e+17, "half": 4.7e+18}, "with_1e20_defects_per_cm3": {"fall_at_300_K_percent": 93, "added_thermal_resistivity_at_300_K_m_K_per_kW": 11, "conductivity_at_300_K_with_part_of_the_scattering_W_per_m_K": {"the change of mass alone": 295, "the change of the bonds alone": 93.7}, "other_conductivities_W_per_m_K": {"at 200 K": {"pure": 2250, "with_defects": 94.2}, "at 400 K": {"pure": 770, "with_defects": 78.6}, "at 600 K": {"pure": 382, "with_defects": 68.1}, "with boundaries that limit free paths to 20 nm, at 300 K": {"pure": 24.3, "with_defects": 16.7}, "with boundaries that limit free paths to 100 nm, at 300 K": {"pure": 108, "with_defects": 39.0}, "with boundaries that limit free paths to 1000 nm, at 300 K": {"pure": 569, "with_defects": 62.0}}, "below_which_half_of_the_heat_is_carried_by_relaxation_times_at_300_K": {"frequency_THz": {"pure": 5.4}, "free_path_nm": {"pure": 840}}, "mean_scattering_rates_of_phonons_at_300_K_per_ns": {"1.5 THz": {"by_the_defects": 56, "by_their_mass_alone": 0.11, "by_their_bonds_alone": 32, "in_the_pure_crystal": 3.5}, "2 THz": {"by_the_defects": 530, "by_their_mass_alone": 0.41, "by_their_bonds_alone": 440, "in_the_pure_crystal": 7.3}, "3 THz": {"by_the_defects": 63, "by_their_mass_alone": 3.5, "by_their_bonds_alone": 83, "in_the_pure_crystal": 6.9}, "4 THz": {"by_the_defects": 120, "by_their_mass_alone": 24, "by_their_bonds_alone": 93, "in_the_pure_crystal": 4.9}, "6 THz": {"by_the_defects": 66, "by_their_mass_alone": 14, "by_their_bonds_alone": 62, "in_the_pure_crystal": 4.0}, "8 THz": {"by_the_defects": 54, "by_their_mass_alone": 6.4, "by_their_bonds_alone": 50, "in_the_pure_crystal": 11}}}, "lowest_resonance": {"frequency_THz": 1.9}, "the_guest's_neighbours": [{"to": "4 As", "distance_Å": 2.19, "stretching_constant_eV_per_Å2": 11.2}], "B's_neighbours_in_the_pure_crystal": [{"to": "4 As", "distance_Å": 2.07, "stretching_constant_eV_per_Å2": 8.4}], "principal_stiffnesses_against_moving_that_atom_alone_eV_per_Å2": {"Ni": [13.9, 13.9, 18.9], "B in the pure crystal": [16.6, 16.6, 16.6]}}}, "agreement": "At 300 K, 1e20 of these defects per cm³ lower the mean conductivity by 94% in r²SCAN, 95% in HSE06 and 93% in PBEsol. So the methods agree closely on the added resistivity, whose largest value is 1.17 times the smallest. Beside that of the B that it replaces, the guest's mean stiffness is 6% lower in r²SCAN, 12% lower in HSE06 and 6% lower in PBEsol. In every method the change of the bonds alone scatters more than that of mass. The lowest resonance is at 1.8 THz in r²SCAN, 0.43 THz in HSE06 and 1.9 THz in PBEsol.", "structure": {"host": {"cell_in_Å": {"r²SCAN": {"a": 4.787}, "HSE06": {"a": 4.768}, "PBEsol": {"a": 4.778}}, "sites_in_r²SCAN": [["B", "4a", 0.0, 0.0, 0.0], ["As", "4c", 0.25, 0.25, 0.25]], "starting_structure": "a measured one from the Crystallography Open Database"}, "the_guest's_place_in_r²SCAN_as_fractions_of_the_cell": [0.989, 0.989, 0.012], "nearby_atoms_in_r²SCAN_in_Å_from_the_guest_with_x_along_a_and_y_in_the_plane_of_a_and_b": [["Ni", 0.0, 0.0, 0.0], ["As", -1.27, -1.27, 1.27], ["As", 1.33, 1.33, 1.17], ["As", -1.17, 1.33, -1.33], ["As", 1.33, -1.17, -1.33], ["B", -2.39, -2.39, -0.03], ["B", 0.03, -2.39, 2.39], ["B", -2.39, 0.03, 2.39], ["B", -2.35, 0.07, -2.46], ["B", 2.46, 0.07, 2.35], ["B", 2.46, -2.35, -0.07], ["B", 0.07, -2.35, -2.46], ["B", -2.35, 2.46, -0.07], ["B", 0.07, 2.46, 2.35], ["B", 2.49, 2.49, -0.05], ["B", 0.05, 2.49, -2.49], ["B", 2.49, 0.05, -2.49]]}, "notes": {"on all the methods": ["These values are for this defect alone, spread at random, with no clusters or precipitates. The higher concentrations may be far more than the crystal can dissolve.", "A charged defect comes with free carriers or with other defects that balance its charge, and their own scattering is left out, as is any heat that carriers conduct. For a shallow dopant, the free carriers can scatter more than the dopant does.", "Scattering by the defect's spin, or by its hopping between equivalent distortions, is left out.", "Spin–orbit coupling is left out.", "In r²SCAN, the added resistivity at 1e20 per cm³ changes by 6.6% without the finest mesh of wavevectors, by relaxation times, and by 0.57% if the second neighbours' own force constants come from the strain alone.", "In the small supercell, one k-point leaves a force of up to 0.55 eV/Å in r²SCAN on the structure that was relaxed with several. So the defect feels its periodic images strongly there, and the other methods' differences from r²SCAN are less sure.", "The pure crystal's own force constants and scattering rates were calculated once beforehand, in 80 core-hours, which the runs below leave out.", "VASP prints its BRMIX warning once in a charged cell's first, rough run, since that starts from neutral atoms' density. That one is harmless."], "on HSE06": ["The guest is held so loosely that it would move by 0.39 Å (root mean square) along its softest direction at 300 K, against 0.05 Å in the pure crystal. Harmonic force constants describe that poorly, so these values are rough."], "on PBEsol": ["Its highest filled level lies only 0.39 eV below the lowest empty one of that spin. The force constants are sensitive to that gap, and phonons may also scatter by exciting the electrons, which is left out."]}, "run_times": ["r²SCAN relaxation in VASP, 4 runs (64 to 216 atoms): 393 to 2,729 s each on 32 vCPUs (AMD EPYC, Intel Xeon).", "r²SCAN relaxation in VASP (64 atoms): 433 s on 16 vCPUs (Intel Xeon).", "r²SCAN force constants in VASP (64 atoms): 1,350 s on 16 vCPUs (AMD EPYC).", "the change in the force constants, and the supercell's stability, 4 runs: 1 to 2 s each on 4 vCPUs (AMD EPYC, Intel Xeon).", "r²SCAN force constants in VASP, 3 runs (216 atoms): 1,546 to 3,347 s each on 32 vCPUs (AMD EPYC).", "the T-matrix, and the Boltzmann equation in phono3py, 3 runs: 371 to 425 s each on 16 vCPUs (AMD EPYC, Intel Xeon).", "the scattering's phase shifts, for any resonances, 3 runs: 74 to 116 s each on 16 vCPUs (AMD EPYC).", "HSE06 relaxation in VASP (64 atoms): 561 s on 16 vCPUs (AMD EPYC).", "HSE06 single point, with the orbitals' phases, in VASP (64 atoms): 287 s on 16 vCPUs (Intel Xeon).", "HSE06 force constants in VASP, 2 runs (64 atoms): 1,979 to 3,215 s each on 16 vCPUs (AMD EPYC).", "PBEsol relaxation in VASP (64 atoms): 122 s on 16 vCPUs (AMD EPYC).", "PBEsol force constants in VASP (64 atoms): 415 s on 16 vCPUs (AMD EPYC)."]}